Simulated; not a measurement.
{"formula": "Rb3MnO3", "space_group": "P2_1/c", "property": "relaxed structure and formation energy", "method": {"name": "r²SCAN+U (U = 1.7 eV on Mn)", "program": "dft", "known_error": "On oxides and halides with a U in our tests, it missed measured formation enthalpies by 0.03 eV per atom and volumes by 1% on average. Its competing phases and elements may have used any of our builds. Put on one zero, their energies agreed within 0.13 meV per atom in nine of ten, but about one magnetic run in fifty ended in another state."}, "notes": ["A learned potential took the relaxation's first steps, and DFT finished it. No distortion of lower symmetry was looked for, except any that an order of spins or orbitals brings, so the crystal may be unstable against one.", "The hull is built from a list of measured and predicted phases of these elements, in the same method. Most of those were relaxed by a learned potential and then loosely by DFT, which in a few left the potential's cell as it was.", "The energies of the metals with a U, and of O₂, F₂ and Cl₂, each have a shift that is fitted to measured formation enthalpies.", "A label such as Rb1 counts that element's sites, in the structure's order.", "The formation energy is relative to bcc Rb, Mn's fitted energy and O₂'s fitted energy.", "In our tests on oxides, the gap in r²SCAN with a U missed measured ones by 0.5 eV on average, and was about as often too wide as too narrow.", "r²SCAN+U can choose the wrong magnetic order, or give one to a crystal that really has none."], "caution": "Some of these results are doubtful; see the notes after them.", "values": {"formation_energy_eV_per_atom": -1.655, "energy_above_hull_meV_per_atom": 0, "band_gap_eV": 2.07, "gap_is_direct": true, "least_direct_gap_eV": 2.07, "density_g_per_cm3": 4.19, "volume_Å3_per_atom": 20.34, "magnetic_order": "antiferromagnetic", "kind_of_order_is_decided_in_this_method": true, "net_moment_μB_per_formula_unit": 0.0, "dimensions_of_bonding": 3, "is_polar": false, "nearest_neighbours_Å": {"Mn–O": 1.86, "Rb–O": 2.73}, "neighbours": {"Rb1": "6 O at 2.80 to 3.46 Å, 1 Rb at 3.40 Å and 2 Mn at 3.47 and 3.54 Å", "Rb2 and Rb3": "5 O at 2.73 to 3.00 Å", "Mn": "4 O (2 at 1.86 and 2 at 1.95 Å) [MnO₄, with angles of 87 to 139°]", "O1": "2 Mn at 1.95 Å (93° apart) and 4 Rb at 2.80 to 3.00 Å", "O2": "1 Mn at 1.86 Å and 6 Rb at 2.73 to 3.09 Å", "O3": "1 Mn at 1.86 Å and 6 Rb (5 at 2.81 to 2.94 and 1 at 3.46 Å)"}, "shortest_distances_of_other_pairs_Å": {"Mn–Mn": 2.83, "Rb–Rb": 3.19}, "lowest_mixture_of_other_formulas": [{"formula": "Rb4MnO4", "space_group": "P2_1/c", "share_of_atoms": 0.643, "formation_energy_eV_per_atom": -1.631, "structure_is_by_analogy": true}, {"formula": "Rb2MnO2", "space_group": "Ibam", "share_of_atoms": 0.357, "formation_energy_eV_per_atom": -1.564, "structure_is_by_analogy": true}], "energy_above_that_mixture_meV_per_atom": -48}, "structure": {"cell": {"a": 6.911, "b": 11.839, "c": 7.042, "beta": 98.7}, "sites": [["Rb", "4e", 0.0083, 0.2251, 0.0717], ["Rb", "4e", 0.3432, 0.512, 0.6436], ["Rb", "4e", 0.469, 0.2094, 0.4967], ["Mn", "4e", 0.156, 0.5035, 0.1552], ["O", "4e", 0.1031, 0.0713, 0.4062], ["O", "4e", 0.2693, 0.1164, 0.802], ["O", "4e", 0.2998, 0.6246, 0.2711]], "relaxed_in": "r²SCAN+U (U = 1.7 eV on Mn)", "before_relaxation": {"source": "a calculated one from the Materials Project", "space_group": "P2_1/c", "cell": {"a": 6.898, "b": 11.858, "c": 7.046, "beta": 98.41}, "sites": [["Rb", "4e", 0.0081, 0.2259, 0.0739], ["Rb", "4e", 0.3406, 0.5115, 0.6437], ["Rb", "4e", 0.4692, 0.209, 0.4962], ["Mn", "4e", 0.1584, 0.5035, 0.1562], ["O", "4e", 0.0993, 0.0725, 0.4092], ["O", "4e", 0.2725, 0.1158, 0.8002], ["O", "4e", 0.2998, 0.624, 0.2727]]}}, "notes_on_the_results": {"notes": ["Through its 4 O, Mn shares an edge with 1 Mn. That count leaves out Rb.", "Another structure of this formula, one built by analogy in space group P-1, lies 28 meV per atom above the crystal.", "The relaxed crystal is itself among the listed phases, one from the Materials Project, and the Materials Project or the COD lists a sample in its space group.", "Occupations of the d shells' natural orbitals, out of 1 for each spin, with U = 1.7 eV on Mn: Mn, majority 0.99 × 3, 0.97, 0.47 and minority 0.25, 0.15, 0.14, 0.11, 0.08.", "The electrons with a U may settle in several states, and this is the lowest that a search found in this cell.", "The band gap is direct, at Γ."]}, "run_times": {"relaxation_and_ground_state": ["The learned potential PET-OMat, first guess at the structure, which DFT may not use (28 atoms): 14 s on 4 vCPUs (Intel Xeon).", "r²SCAN+U single point, 19 runs (spin-polarised): from 14 s (28 atoms, 18 k-points) to 62 s (28 atoms, 72 k-points) on 16 vCPUs (AMD EPYC), summing to 7.0 min.", "r²SCAN+U single point, 2 runs (28 atoms, 8 k-points, spin-polarised, light settings): 22 to 32 s each on 4 vCPUs (AMD EPYC).", "r²SCAN+U search for the lowest filling of the orbitals, 2 runs (28 atoms, 6 k-points, spin-polarised, light settings): 34 to 63 s each on 4 vCPUs (AMD EPYC).", "r²SCAN+U relaxation, 2 runs (28 atoms, 18 k-points, spin-polarised): 32 s (6 steps) and 48 s (5 steps) on 16 vCPUs (AMD EPYC).", "r²SCAN+U single point with band energies, 2 runs (28 atoms, 72 k-points, spin-polarised): 64 s (bands at 21 k-points) and 89 s (bands at 60 k-points) on 16 vCPUs (AMD EPYC).", "Together these used 3.1 vCPU-hours."]}}